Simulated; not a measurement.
{"title": "Selective deposition: Ru(dmbd)(CO)₃ [tricarbonyl(2,3-dimethylbutadiene)ruthenium] on a layer of the inhibitor SiMe₃(NMe₂) [(dimethylamino)trimethylsilane] on bare Ru(0001)", "layer": {"each_molecule_binds_by": "SiMe₃(NMe₂) → SiC₅H₁₄N* + ½ H₂", "molecules_in_the_full_cell": 3, "molecules_per_nm2": 1.9, "note": "The layer is taken as given here, whether or not it would form and last at a process's temperature."}, "notation": "A star marks what is bound to the surface, and an inhibitor's group is written as its formula in square brackets.", "series": [{"series": "Selective deposition: Ru(dmbd)(CO)₃ [tricarbonyl(2,3-dimethylbutadiene)ruthenium] on a layer of SiMe₃(NMe₂) [(dimethylamino)trimethylsilane] on each surface", "what_changes": "the surface"}, {"series": "Selective deposition: each precursor on a layer of SiMe₃(NMe₂) [(dimethylamino)trimethylsilane] on bare Ru(0001)", "what_changes": "the precursor"}, {"series": "Selective deposition: Ru(dmbd)(CO)₃ [tricarbonyl(2,3-dimethylbutadiene)ruthenium] on a layer of each inhibitor on bare Ru(0001)", "what_changes": "the inhibitor"}], "method": {"slab": "The slab was cut from the bulk crystal, with 4 atomic layers. The lowest 2 are held at the bulk's places. Its pattern was then repeated in a wider cell. Learned potentials proposed the layer's packing. For this record DFT relaxed all but the 50 held atoms of the slab's 163 (Ru₁₀₀Si₃C₁₅H₄₂N₃), in a periodic cell of 13.49 by 13.49 Å at 120° (1.57 nm²) that is 30 Å high. Those atoms and that height are the full layer's.", "dft": "Plane-wave PAW DFT, with a cutoff of 540 eV (around which the plane waves fade out), a 2×2 mesh of k-points shifted from Γ by 0.5 and 0.5 of a step, Gaussian smearing of 0.2 eV and a dipole correction. Each gas is one molecule in a box, at the same cutoff. Structures were converged on r²SCAN+rVV10's own forces, to 0.05 eV/Å, or at worst 0.1, unless a doubt says otherwise, by our optimiser, in which a learned potential only chooses the next point. Each energy is then a single point with a search for lower electronic states, magnetic ones included. The values in optB88-vdW and rev-vdW-DF2 are such single points on r²SCAN+rVV10's structures, and not those methods' own minima or saddles.", "search": "The structures were proposed by the potential PET-MAD (PET-MAD-S 1.6, learned from r²SCAN without spin), with D3(BJ) added. For binding, the whole precursor was dropped on the layer from up to 32 starts, and the lowest were briefly annealed with the layer. A reaction's own start counts as bound too, unless the potential's way in to it has a hump that would hinder it. A lower start behind such a hump is noted, or listed as a reaction if it binds by over 1.8 eV. Each search's energies count from the lowest, in DFT, of a few forms of the layer alone, among them any lower one that it had itself made. These reactions were searched, unless a note says otherwise: the sort that is fastest on the clean face and up to two others, at the roomiest places that the layer leaves, and the likeliest of a few sorts of attack on the inhibitor. For each, the precursor was lowered into the layer from up to 32 starts, held with its bonds half made, and annealed. The lowest structures were climbed to saddles, or scanned along those bonds. Where the top was low, the precursor was also drawn back out by stages, to look for a higher point on its way in. DFT then converged the best path's top and its products, but didn't follow the path between them. A saddle has a negative curvature in DFT along the reacting bonds, and may have soft unstable motions besides. Where none was reached, the top is a structure that springs held, without the springs' energy, which can lie above or below the true saddle. Where the way in has a top too, the values are for the one whose free energy at 500 K is estimated to be higher, and each rate takes whichever is higher by its own method and temperature. A second learned potential also annealed some of the best structures, and its structure is used where DFT found that clearly lower. A lower pose or path, or another reaction altogether, may exist.", "states": "All of these are r²SCAN+rVV10's, unless a key names another method. An atom's number is its place in the cell, and a bonded neighbour is any atom within about 1.3 times the sum of the covalent radii, which at a saddle can be a mere contact. Energies count from the surface before the step, with any arriving gas far away. The dipole is the whole cell's, and is positive where its positive end is on top. The room above a site is the mean distance to the inhibitors' nearest heavy atom from points 1.5, 3 and 4.5 Å above it, each counted up to 6 Å. Positions are those of the precursor and the atoms that hold it, with the vacuum along +z.", "rates": "Rates are by transition-state theory, from each named method's energies on r²SCAN+rVV10's structures, with a value for each temperature. The spread is the range of the methods' logarithms. rev-vdW-DF2 and optB88-vdW are close kin, so their agreement shows little. Gases are ideal, with their translation, rigid rotation, symmetry number and spin. Estimated vibrations come from a rule of ours, which turns a gas's rigid motions into soft vibrations and is fitted to calculated ones, so their prefactors are only typical ones. On 919 calculated states, most of them outside that fit, it misses the free energy's thermal part by 12% on average (about 13-fold in a rate at 280 °C), and by far more with bulky ligands, so it's shifted to match a like calculated state where there is one. For a bulky precursor that is bonded or reacting on an insulator's layer, that shift instead comes from fits of ours to how tightly its structure is held, made on about 4,000 calculated states. With each face left out in turn, they miss those states' thermal part by 5% on average (about threefold in a rate at 250 °C). They're less sure in the most crowded states, and at a top that is no saddle. On a conductor's layer the same fits are used, and are less sure, since they were made on insulators. They're corrected there by half of their mean miss on the clean face, for that precursor or else for others. Every site is taken to cover 0.2 nm², to match the calculated one, to ignore its neighbours and to trap each molecule that strikes it while it's empty. Desorption follows from that by detailed balance. “At once” marks a constant over kT/h, about 10¹³ s⁻¹, where this theory fails and no spread is given. A reaction's rate is how fast an unreacted site is converted for good, if that were its only reaction. A product can fall back until its by-product leaves, or until a further step uses it up, which is assumed to take a second. Only the time that a site spends unreacted is counted, unless a reaction's note says otherwise, so a rate can exceed that step's. An H atom that splits off an arriving molecule on a metal is assumed not to return. The rate includes the wait for a molecule, so it can't exceed the collisions, and methods that all reach that limit may still differ on the barrier. Tunnelling, other conformers and a weakly bound molecule's free gliding are left out, so the spread isn't the whole error. These are single steps on an ideal face, and not rates of growth. An unbonded top on the way in has a loose molecule's estimate, plus 0.14 eV at 500 K, which is the mean excess of six such tops' own vibrations on oxides."}, "known_errors": ["This method's transition states missed our check against measurements: r²SCAN+rVV10 put 18 of 19, mostly of small molecules on silicon and metals, lower against the gas than experiments do, and was off by 0.38 eV on average (76% of their mean size, or 3.7 decades in a rate at 250 °C), and rev-vdW-DF2 by 0.30 eV (59%). A second check judged r²SCAN+rVV10's mean errors by pass marks that we fixed beforehand. Its measurements are mostly of small molecules, and its desorptions mostly of weakly bound ones, near 200 K. The 55 free-energy barriers to desorption from metals were 22% off, mostly too high, which passes, but is no better than guessing one value for all (rev-vdW-DF2 was 30% off, mostly too low, and misses). Without Au and Ag r²SCAN+rVV10's error is 32%, which would miss. The 31 on bare oxides and graphite were 18% off, which passes (rev-vdW-DF2 was 29% off, and misses). The 20 prefactors of desorption were 1.5 decades off, mostly too high, which only just passes, but is no better than guessing one value for all. The 16 free-energy barriers to a first reaction on metals were 26% off, mostly too low, which misses (rev-vdW-DF2 was 26% off, mostly too low, and misses). The 14 free-energy barriers to a layer's decomposition on metals were 51% off, mostly too high, which misses, and is no better than guessing one value for all (rev-vdW-DF2 was 50% off, and misses). The worst was four times too high, in a perfect layer that left its fragments no free site, and 3 more layers gave no value. The 10 chances that a precursor reacts at a collision were 4.2 decades off, too high in 8, which misses, and is no better than guessing one value for all (rev-vdW-DF2 was 4.0 decades off, too high in 8, and misses). About half of those references are our estimates from the dose that saturates a face, whereas the calculation is for its best site. The 12 chances that H₂ or CH₄ reacts at a collision with a metal were 1.6 decades off, too high in 12, which passes (rev-vdW-DF2 was 1.0 decades off, too high in 10, and passes). The 43 full layers' densities were 27% off, which misses. On metals the outcome was right for 42 of 43 molecules that react on heating, and 18 of 27 that leave whole, which misses. Another 5 of its slowest cases hadn't ended. No rate was checked for a precursor of Mo, Ru or Hf, on a native oxide, or for any precursor on a layer.", "The layer is one packing in a small periodic cell, on an ideal slab, and a missing molecule repeats in every cell. A real layer has a range of gaps, and boundaries and dirt, and can spread aside to make room. A co-reactant can also change it, as by hydrolysing a silane's remaining ligands. So these numbers don't say whether a real film grows. No barrier in a layer has been checked against a measurement.", "Forty cases on layers were searched again, from another seed and with twice the effort. In r²SCAN+rVV10, 76 bound states moved by 0.06 eV on average (5% of the binding), and three were lower by 0.2 to 0.9 eV. 126 reactions' tops moved by 0.15 eV (13% of their mean distance from the gas's level): 12 were lower by 0.2 to 1.3 eV, and 14 higher by 0.2 to 1.0. So the fastest rate at 250 °C moved over a hundredfold on 17 of 75 faces. Both searches share their potentials and their rules for sites, and can miss the same path.", "Outside the rates, energies are electronic ones, extrapolated to no smearing, with no zero-point, thermal or entropy terms and no spin–orbit coupling. They hold for this slab and coverage, and the slab's size wasn't varied for this case.", "These are calculated steps on ideal slabs, and no forecast of whether or where a film grows, even where the methods agree. A rule that we built on such steps called 22 of 50 published cases of selective deposition rightly (44%), where always saying “no selectivity” gets 25."], "on_the_full_layer": {"the_layer_alone": {"room_above_the_roomiest_site_Å": 3.2, "work_function_eV": 3.06, "dipole_e_Å": 1.83}, "binding": {"value": {"quantity": "adsorption energy of the whole precursor, which is negative where it binds", "eV": {"r²SCAN+rVV10": -0.56, "optB88-vdW": -0.66, "rev-vdW-DF2": -0.45}, "agreement": "The slab's 3 methods with dispersion agree on the sign, and span 0.21 eV, or 38% of r²SCAN+rVV10's value."}, "held_by": "no bond or hydrogen bond, going by distances", "shortest_distances_Å": {"its H to an inhibitor's H": 2.23}, "height_of_its_Ru_above_the_undisturbed_layer's_highest_heavy_atom_Å": 2.6, "bader_charge_of_the_bound_molecule_e": -0.03, "notes_on_the_results": {"doubts": ["The whole precursor binds more strongly once it has entered between the inhibitors, which is listed as a reaction."]}}, "reactions": [{"sort": "scission of its Ru–CO bond", "equation": "Ru(dmbd)(CO)₃ → Ru(dmbd)(CO)₂* + CO*"}, {"sort": "scission of one of its C–H bonds", "equation": "Ru(dmbd)(CO)₃ → C₉H₉O₃Ru* + H*, by C–H scission", "outcome": "DFT converged a saddle, which in the learned potential leads from the whole precursor to the products.", "doubts": ["Some of these results are doubtful; see the notes after them."], "values": [{"quantity": "energy of the saddle, from the layer and the gas apart", "eV": {"r²SCAN+rVV10": 0.6, "optB88-vdW": 0.65, "rev-vdW-DF2": 0.9}, "agreement": "The slab's 3 methods with dispersion agree on the sign, and span 0.30 eV, or 50% of r²SCAN+rVV10's value."}, {"quantity": "barrier, from the bound precursor to the saddle", "eV": {"r²SCAN+rVV10": 1.16, "optB88-vdW": 1.31, "rev-vdW-DF2": 1.35}, "agreement": "The slab's 3 methods with dispersion span 0.19 eV, or 16% of r²SCAN+rVV10's value."}, {"quantity": "that top less the same reaction's on the clean face, each from its own reactants apart, in its own cell and at its own best site, which needn't be the same one", "eV": {"r²SCAN+rVV10": 4.46, "optB88-vdW": 3.52, "rev-vdW-DF2": 4.08}, "agreement": "The slab's 3 methods with dispersion agree on the sign, and span 0.94 eV, or 21% of r²SCAN+rVV10's value."}, {"quantity": "reaction energy with all the products on the surface, from the layer and the gas apart", "eV": {"r²SCAN+rVV10": -0.3, "optB88-vdW": -0.14, "rev-vdW-DF2": 0.14}, "agreement": "The slab's 3 methods with dispersion disagree on the sign, and span 0.44 eV, or 147% of r²SCAN+rVV10's value."}], "states": [{"state": "the reaction's top", "energy_eV": 0.6, "lengths_Å": {"C167–H173": 1.6, "H173–Ru100": 2.2, "C167–Ru96": 2.52}, "height_of_its_Ru_above_the_undisturbed_layer's_highest_heavy_atom_Å": 1.1, "bonded_neighbours_Å": {"Ru96": "H173 1.79, C167 2.52, 9 Ru at 2.64 to 2.76", "Ru100": "9 Ru at 2.56 to 2.75", "C167": "H175 1.09, H174 1.10, C166 1.46, Ru96 2.52", "H173": "Ru96 1.79, Ru80 1.94"}, "bader_charges_e": {"Ru96": 0.04, "Ru100": 0.02, "C167": -0.17, "H173": -0.08}, "work_function_eV": 3.63, "dipole_e_Å": 1.31}, {"state": "the products on the surface", "energy_eV": -0.3, "lengths_Å": {"C167–H173": 2.84, "H173–Ru100": 3.31, "C167–Ru96": 2.18}, "height_of_its_Ru_above_the_undisturbed_layer's_highest_heavy_atom_Å": 0.4, "bonded_neighbours_Å": {"Ru96": "H173 1.83, C167 2.18, 9 Ru at 2.61 to 2.76", "Ru100": "9 Ru at 2.55 to 2.72", "C167": "H175 1.09, H174 1.13, C166 1.47, Ru96 2.18, Ru91 2.47", "H173": "Ru96 1.83, Ru80 1.89, Ru76 1.90"}, "bader_charges_e": {"Ru96": 0.16, "Ru100": 0.01, "C167": -0.2, "H173": -0.3}, "work_function_eV": 3.62, "dipole_e_Å": 1.32}], "positions_Å": {"the reaction's top": "Ru80 8.13 12.51 12.38; Ru96 6.74 10.12 12.41; Ru100 9.45 10.10 12.31; Ru164 8.10 10.03 18.04; C165 8.88 11.33 16.46; C166 7.73 10.67 15.88; C167 7.83 9.85 14.67; C168 6.52 10.76 16.63; C169 5.29 10.03 16.19; C170 6.53 11.55 17.82; H171 9.83 11.09 15.98; H172 8.81 12.36 16.76; H173 7.85 10.98 13.54; H174 8.85 9.48 14.53; H175 7.11 9.04 14.61; H176 5.44 8.96 16.05; H177 4.98 10.42 15.21; H178 4.47 10.18 16.90; H179 5.65 11.51 18.45; H180 7.02 12.52 17.82; C181 9.50 8.74 17.86; O182 10.38 8.01 17.84; C183 6.94 8.82 18.97; O184 6.21 8.11 19.50; C185 8.89 10.95 19.51; O186 9.32 11.56 20.38"}, "notes_on_the_results": {"doubts": ["The search moved inhibitors by up to 3.2 Å across the face, and the energies include that. No barrier to those moves was calculated, so the layer may block more than this shows."]}}, {"sort": "the whole precursor's entry between the inhibitors, to bind there", "equation": "Ru(dmbd)(CO)₃ → Ru(dmbd)(CO)₃*, between the inhibitors"}], "not_searched": ["No attack on the inhibitor was searched, since none of the usual sorts suits it and this precursor."], "rates": {"celsius": [150, 250, 350], "gas_pressure_Pa": 10, "log10_collisions_with_a_site_per_second": [4.2, 4.1, 4.1], "the_whole_molecule": {"vibrations": "estimated", "entropy_of_adsorption_J_per_mol_K_at_250_C_and_1_bar": -201, "desorption": {"log10_rate_constant_per_second": {"r²SCAN+rVV10": ["at once", "at once", "at once"], "rev-vdW-DF2": ["at once", "at once", "at once"], "optB88-vdW": [11.9, "at once", "at once"]}}, "log10_share_of_sites_taken_if_it_did_not_react": {"r²SCAN+rVV10": [-8.9, -10.0, -10.7], "rev-vdW-DF2": [-10.2, -11.0, -11.6], "optB88-vdW": [-7.7, -9.0, -9.9], "spread": [2.5, 2.0, 1.7]}}, "reactions": [{"equation": "Ru(dmbd)(CO)₃ → Ru(dmbd)(CO)₂* + CO*"}, {"equation": "Ru(dmbd)(CO)₃ → C₉H₉O₃Ru* + H*, by C–H scission", "note": "By r²SCAN+rVV10 at 150 °C its H could return within a second, so its rate holds only if that H is carried off.", "vibrations": "estimated", "over_its_transition_state_from_the_bound_molecule": {"log10_prefactor_per_second_at_250_C": 11.7, "arrhenius_activation_energy_eV_at_250_C": {"r²SCAN+rVV10": 1.0, "rev-vdW-DF2": 1.19, "optB88-vdW": 1.15}, "log10_rate_constant_per_second": {"r²SCAN+rVV10": [-0.2, 2.1, 3.6], "rev-vdW-DF2": [-2.4, 0.3, 2.1], "optB88-vdW": [-2.0, 0.7, 2.4], "spread": [2.2, 1.8, 1.5]}}, "log10_reverse_rate_constant_per_second": {"r²SCAN+rVV10": [2.8, 4.7, 6.1], "rev-vdW-DF2": [4.5, 6.2, 7.3], "optB88-vdW": [4.1, 5.8, 7.0], "spread": [1.7, 1.5, 1.2]}, "log10_chance_that_a_colliding_molecule_reacts_before_it_leaves": {"r²SCAN+rVV10": [-13.3, -12.0, -11.2], "rev-vdW-DF2": [-16.8, -14.9, -13.6], "optB88-vdW": [-13.8, -12.5, -11.5], "spread": [3.5, 2.9, 2.4]}, "log10_rate_per_site_per_second_if_it_were_the_only_reaction": {"r²SCAN+rVV10": [-9.1, -7.9, -7.0], "rev-vdW-DF2": [-12.6, -10.8, -9.5], "optB88-vdW": [-9.6, -8.3, -7.4], "spread": [3.5, 2.9, 2.5]}}, {"equation": "Ru(dmbd)(CO)₃ → Ru(dmbd)(CO)₃*, between the inhibitors"}]}}, "on_the_layer_with_one_molecule_missing": {"the_layer_alone": {"room_above_the_roomiest_site_Å": 5.8, "work_function_eV": 3.49, "dipole_e_Å": 1.47}, "binding": {"value": {"quantity": "adsorption energy of the whole precursor, which is negative where it binds", "eV": {"r²SCAN+rVV10": -4.21, "optB88-vdW": -3.54, "rev-vdW-DF2": -3.62}, "agreement": "The slab's 3 methods with dispersion agree on the sign, and span 0.67 eV, or 16% of r²SCAN+rVV10's value."}, "held_by": "bonding of its C to the face's Ru, bonding of its Ru to the face's Ru and bonding of its O to the face's Ru", "shortest_distances_Å": {"its C to the face's Ru": 1.92}, "height_of_its_Ru_above_the_undisturbed_layer's_highest_heavy_atom_Å": -2.3, "bader_charge_of_the_bound_molecule_e": -1.54}, "reactions": [{"sort": "scission of its Ru–CO bond", "equation": "Ru(dmbd)(CO)₃ → Ru(dmbd)(CO)₂* + CO*"}, {"sort": "the reaction of a pose as DFT relaxed it", "equation": "Ru(dmbd)(CO)₃ → its products* (Ru–C parted)", "outcome": "A pose that the learned potential had reached from the gas, with springs keeping the precursor whole, reacted as DFT relaxed it. No barrier before that pose was searched for.", "values": [{"quantity": "reaction energy with all the products on the surface, from the layer and the gas apart", "eV": {"r²SCAN+rVV10": -3.87, "optB88-vdW": -3.39, "rev-vdW-DF2": -3.24}, "agreement": "The slab's 3 methods with dispersion agree on the sign, and span 0.63 eV, or 16% of r²SCAN+rVV10's value."}], "states": [{"state": "the products on the surface", "energy_eV": -3.87, "height_of_its_Ru_above_the_undisturbed_layer's_highest_heavy_atom_Å": -2.3, "bonded_neighbours_Å": {"Ru143": "C162 2.02, C164 2.05, C149 2.15, C144 2.21, C147 2.24, C145 2.27, Ru87 2.61, Ru91 2.70, Ru86 3.06"}, "bader_charges_e": {"Ru143": 0.65}, "work_function_eV": 3.54, "dipole_e_Å": 1.39}]}], "not_searched": ["No further reaction was searched, since in the learned potential the precursor reacts freely with the face itself."], "note_on_the_rates": "The bound precursor hardly leaves at these temperatures, so its metal is taken up however slowly it then reacts.", "rates": {"celsius": [150, 250, 350], "gas_pressure_Pa": 10, "log10_collisions_with_a_site_per_second": [4.2, 4.1, 4.1], "the_whole_molecule": {"vibrations": "estimated", "entropy_of_adsorption_J_per_mol_K_at_250_C_and_1_bar": -245, "desorption": {"log10_prefactor_per_second_at_250_C": 20.8, "arrhenius_activation_energy_eV_at_250_C": {"r²SCAN+rVV10": 4.13, "rev-vdW-DF2": 3.54, "optB88-vdW": 3.47}, "log10_rate_constant_per_second": {"r²SCAN+rVV10": [-28.5, -19.1, -12.7], "rev-vdW-DF2": [-21.5, -13.4, -7.9], "optB88-vdW": [-20.6, -12.6, -7.3], "spread": [7.9, 6.5, 5.4]}}, "log10_share_of_sites_taken_if_it_did_not_react": {"r²SCAN+rVV10": [0.0, 0.0, 0.0], "rev-vdW-DF2": [0.0, 0.0, 0.0], "optB88-vdW": [0.0, 0.0, 0.0], "spread": [0.0, 0.0, 0.0]}}, "reactions": [{"equation": "Ru(dmbd)(CO)₃ → Ru(dmbd)(CO)₂* + CO*"}, {"equation": "Ru(dmbd)(CO)₃ → its products* (Ru–C parted)", "note": "No barrier was found on the path to its product. By r²SCAN+rVV10 at 150 °C its product mostly falls back, so its rate rests on the assumed further step, and would be higher if that is quicker.", "vibrations": "estimated", "log10_rate_per_site_per_second_if_it_were_the_only_reaction": {"r²SCAN+rVV10": [-3.7, -2.9, -2.3], "rev-vdW-DF2": [-4.1, -3.3, -2.7], "optB88-vdW": [-1.5, -1.2, -0.9], "spread": [2.6, 2.1, 1.8]}}]}}, "run_times": ["annealing of the layer with the learned potential PET-MAD and D3(BJ), 2 runs (142 to 163 atoms): 579 to 764 s each on 16 vCPUs (Intel Xeon).", "search for the precursor's poses on the layer with the learned potential PET-MAD and D3(BJ), 2 runs (165 to 186 atoms): 956 to 1,019 s each on 16 vCPUs (AMD EPYC).", "search for the precursor's reaction in the layer with the learned potential PET-MAD and D3(BJ), 3 runs (165 to 186 atoms): 3,631 to 6,681 s each on 16 vCPUs (AMD EPYC).", "r²SCAN+rVV10 relaxation of a molecule in the DFT code, with the learned potential PET-MAD choosing the steps (23 atoms): 43 s on 16 vCPUs (AMD EPYC).", "r²SCAN+rVV10 single point of a molecule in the DFT code, with a search for lower electronic states (23 atoms): 45 s on 16 vCPUs (AMD EPYC).", "r²SCAN+rVV10 relaxation, with the learned potential PET-MAD choosing the steps, 17 runs (142 to 186 atoms): 132 to 952 s each on 16 vCPUs (AMD EPYC, Intel Xeon).", "anneals by molecular dynamics, and relaxations with a learned potential, and not DFT, 6 runs (165 to 186 atoms): 143 to 228 s each on one shared H100.", "r²SCAN+rVV10 single point, with a search for lower electronic states, 13 runs (142 to 186 atoms): 1,917 to 6,207 s each on 16 vCPUs (AMD EPYC, Intel Xeon).", "r²SCAN+rVV10 held relaxation, with the learned potential PET-MAD choosing the steps (186 atoms): 557 s on 16 vCPUs (AMD EPYC).", "r²SCAN+rVV10 search for a saddle in the DFT code, with the learned potential PET-MAD choosing the steps, 6 runs (165 to 186 atoms): 835 to 4,496 s each on 16 vCPUs (AMD EPYC, Intel Xeon).", "rev-vdW-DF2 single point, with a search for lower electronic states, 13 runs (142 to 186 atoms): 668 to 3,481 s each on 16 vCPUs (AMD EPYC, Intel Xeon).", "optB88-vdW single point, with a search for lower electronic states, 13 runs (142 to 186 atoms): 746 to 3,467 s each on 16 vCPUs (AMD EPYC, Intel Xeon).", "rev-vdW-DF2 single point of a molecule in the DFT code, with a search for lower electronic states (23 atoms): 19 s on 16 vCPUs (AMD EPYC).", "optB88-vdW single point of a molecule in the DFT code, with a search for lower electronic states (23 atoms): 19 s on 16 vCPUs (AMD EPYC)."]}